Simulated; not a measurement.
{"formula": "ZnS", "space_group": "P3m1", "property": "spin–orbit splittings at the band edges", "method": {"name": "r²SCAN with spin–orbit coupling", "program": "dft", "known_error": "In our tests on 11 semiconductors with no atom heavier than tellurium, r²SCAN's split-off energies were typically 5% under the measured ones (in Carrier and Wei, arXiv:cond-mat/0403409), while its gaps are usually too narrow, and its spin splittings have had only one test against measurement (Sakano et al., arXiv:1205.3005)."}, "notes": ["The bands, and so the gap, were made self-consistent with spin–orbit coupling, with no atom moved.", "The remaining notes are on the crystal's structure and ground state.", "The gap in r²SCAN is typically 20 to 30% too narrow, by our tests."], "structure": {"cell": {"a": 3.81, "c": 56.043}, "sites": [["Zn", "1a", 0, 0, 0], ["Zn", "1a", 0, 0, 0.1112], ["Zn", "1a", 0, 0, 0.2778], ["Zn", "1a", 0, 0, 0.389], ["Zn", "1a", 0, 0, 0.6112], ["Zn", "1a", 0, 0, 0.7778], ["Zn", "1b", "1/3", "2/3", 0.0556], ["Zn", "1b", "1/3", "2/3", 0.2222], ["Zn", "1b", "1/3", "2/3", 0.4445], ["Zn", "1b", "1/3", "2/3", 0.5557], ["Zn", "1b", "1/3", "2/3", 0.7222], ["Zn", "1b", "1/3", "2/3", 0.8889], ["Zn", "1c", "2/3", "1/3", 0.1667], ["Zn", "1c", "2/3", "1/3", 0.3334], ["Zn", "1c", "2/3", "1/3", 0.5001], ["Zn", "1c", "2/3", "1/3", 0.6667], ["Zn", "1c", "2/3", "1/3", 0.8333], ["Zn", "1c", "2/3", "1/3", 0.9445], ["S", "1a", 0, 0, 0.0696], ["S", "1a", 0, 0, 0.2361], ["S", "1a", 0, 0, 0.3473], ["S", "1a", 0, 0, 0.5696], ["S", "1a", 0, 0, 0.7361], ["S", "1a", 0, 0, 0.9584], ["S", "1b", "1/3", "2/3", 0.0139], ["S", "1b", "1/3", "2/3", 0.1806], ["S", "1b", "1/3", "2/3", 0.4028], ["S", "1b", "1/3", "2/3", 0.5141], ["S", "1b", "1/3", "2/3", 0.6806], ["S", "1b", "1/3", "2/3", 0.8472], ["S", "1c", "2/3", "1/3", 0.1251], ["S", "1c", "2/3", "1/3", 0.2917], ["S", "1c", "2/3", "1/3", 0.4584], ["S", "1c", "2/3", "1/3", 0.6251], ["S", "1c", "2/3", "1/3", 0.7917], ["S", "1c", "2/3", "1/3", 0.9029]], "relaxed_in": "r²SCAN", "starting_structure": "a calculated one from the Materials Project"}, "values": {"r²SCAN_gap_without_the_coupling_eV": 2.72, "r²SCAN_gap_with_the_coupling_eV": 2.7, "valence_top_at": "Γ", "conduction_bottom_at": "Γ", "valence_spin_splitting_meV": 0, "valence_spin_splitting_coefficient_α_eV_Å": "under 0.05", "conduction_spin_splitting_meV": 0, "conduction_spin_splitting_coefficient_α_eV_Å": "under 0.05"}, "measured": ["Measured on ZnS (phase not stated): band gap 3.54 eV (300 K, direct).", "Measured on ZnS (zincblende, F-43m): band gap 3.68 eV (300 K).", "Measured on ZnS (β (cubic)): band gap 3.6 eV (direct)."], "ground_state": {"method": "r²SCAN", "program": "dft", "energy_above_hull_meV_per_atom": 0, "magnetic_order": "none"}, "notes_on_the_results": {"notes": ["Without the coupling, the conduction edge at Γ has three levels within 237 meV. With it, the second pair of levels there lies 213 meV higher than the first, and the third 237 meV higher. The closest fit to one threefold level has a split-off energy of under 1 meV. That doesn't count as a value, since unrelated levels can fit so small an energy by chance.", "Without the coupling, the valence edge isn't a threefold level that lies clear of the other bands, so it gets no split-off energy.", "Spins at the valence edge: the band's two branches lie within 1 meV of each other. Near Γ they have no splitting that is linear in k, or one with a coefficient under 0.05 eV Å. The fit gives about 0.009, which is too small to be resolved here.", "Spins at the conduction edge: the band's two branches lie within 1 meV of each other. Near Γ they have no splitting that is linear in k, or one with a coefficient under 0.05 eV Å."]}, "run_times": {"this_property": ["r²SCAN+SOC single point with band energies (36 atoms, 36 k-points, with a search for the band edges over many further k-points): 3.6 min on 16 vCPUs (AMD EPYC)."]}}